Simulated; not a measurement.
{"material": "amorphous Fe₄₄Co₂₇Ta₁₇Nb₁₂", "nominal_atomic_percent": {"Co": 27.0, "Fe": 44.0, "Nb": 12.0, "Ta": 17.0}, "how_its_cells_were_made": "The learned potential PET-OMat-S 1.0 cooled 4 melts of about 100 atoms (starting temperature 1900 to 2100 K) at 15 to 17 K/ps, with its pressure corrected to DFT's, to 45% of their starting temperature, and then to 300 K in a few ps. VASP, in r²SCAN at one k-point, with collinear spin from a ferromagnetic start, then relaxed each glass's atoms and volume at 0 K. So fast a quench leaves more disorder than a real glass has, and the composition may really crystallise or unmix.", "cell": "Number 3 of 4. One cell's values scatter about the glass's.", "atoms_in_the_cell": {"Co": 27, "Fe": 44, "Nb": 12, "Ta": 17}, "structure": {"method": "A learned potential's quench, relaxed in r²SCAN by VASP.", "cubic_cell_side_angstrom": 11.009, "positions_angstrom": {"Co": [[1.13, 10.33, 7.25], [9.75, 4.85, 9.08], [8.36, 7.7, 4.43], [9.26, 0.86, 9.08], [5.21, 0.42, 8.08], [2.52, 1.25, 5.82], [2.09, 3.26, 8.65], [10.13, 9.17, 8.45], [6.25, 2.89, 7.5], [1.54, 7.12, 3.99], [1.74, 5.58, 8.49], [2.2, 10.17, 0.74], [1.38, 6.46, 6.27], [8.62, 3.0, 10.31], [8.96, 6.13, 2.45], [8.34, 5.61, 10.89], [3.55, 10.53, 4.55], [2.69, 4.32, 6.53], [4.85, 0.96, 2.99], [7.47, 5.33, 4.07], [1.16, 3.3, 2.37], [7.44, 3.05, 5.18], [9.33, 9.45, 10.61], [1.23, 4.79, 4.47], [4.07, 9.72, 2.33], [4.11, 0.5, 0.72], [10.67, 1.78, 0.47]], "Fe": [[8.34, 7.24, 9.2], [3.64, 2.76, 1.57], [3.93, 2.51, 7.2], [6.47, 3.84, 10.87], [0.66, 8.54, 10.28], [5.7, 9.31, 6.71], [0.9, 2.5, 4.65], [6.22, 10.42, 1.72], [3.54, 10.2, 6.85], [5.69, 8.61, 9.01], [6.76, 5.64, 1.62], [6.17, 7.17, 5.42], [10.96, 2.81, 9.34], [2.43, 1.06, 8.35], [0.38, 6.2, 10.37], [10.26, 6.28, 4.95], [2.01, 1.59, 10.99], [7.28, 4.66, 8.8], [6.67, 7.75, 2.89], [4.53, 4.82, 0.61], [0.43, 1.66, 7.05], [6.17, 1.79, 0.98], [10.2, 1.63, 2.77], [9.96, 7.47, 0.8], [9.03, 10.21, 4.58], [5.85, 10.79, 10.31], [2.1, 8.68, 5.67], [8.08, 3.43, 1.84], [9.78, 10.84, 6.94], [6.31, 6.69, 7.76], [5.88, 6.39, 10.24], [0.36, 5.79, 2.37], [5.16, 5.79, 3.47], [8.4, 9.45, 2.33], [3.29, 3.19, 4.32], [9.65, 1.68, 5.28], [6.98, 1.66, 9.31], [4.56, 8.97, 0.2], [3.39, 5.92, 5.08], [1.59, 8.24, 8.12], [10.71, 8.61, 5.92], [1.84, 9.42, 3.22], [4.73, 7.12, 1.52], [7.68, 10.07, 8.91]], "Nb": [[7.21, 8.37, 0.3], [4.39, 2.25, 9.9], [2.23, 0.96, 2.7], [1.99, 7.74, 1.36], [7.42, 0.51, 6.55], [3.21, 9.99, 9.43], [10.46, 6.82, 7.76], [8.36, 0.54, 0.49], [8.3, 5.46, 6.5], [8.14, 8.56, 6.74], [4.4, 4.76, 8.73], [10.89, 10.3, 1.5]], "Ta": [[0.44, 0.03, 9.64], [6.34, 9.85, 4.34], [10.52, 8.25, 3.25], [4.07, 8.03, 4.06], [2.07, 4.27, 10.92], [7.67, 1.22, 3.45], [5.23, 1.5, 5.3], [0.13, 4.21, 6.74], [3.89, 7.2, 7.24], [8.84, 2.79, 7.51], [10.25, 4.23, 0.84], [5.74, 3.47, 3.01], [5.45, 4.56, 5.84], [2.94, 5.23, 2.58], [3.19, 6.99, 10.07], [9.71, 3.93, 3.95], [0.49, 10.88, 4.78]]}}, "density": {"method": "The volume that VASP's r²SCAN gave after the learned potential's quench.", "known_error": "Against 31 measured amorphous metals it was 3% high on average, and its root-mean-square error in a change was 9%.", "g_per_cm3": 10.3}}